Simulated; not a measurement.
{"title": "Dissociative adsorption, on a free monolayer of MoS₂, with one top S in 16 missing: H₂ dissociates at a bond to H", "sort": "dissociative adsorption", "process": "Steps of this sort occur in chemical vapour and atomic layer deposition. These molecules and this surface are one of many combinations that were calculated for comparison, and need not be a working process.", "equation": "H₂ → H* + H*", "notation": "A star marks what is bound to the surface.", "surface": "a free monolayer of MoS₂, with one top S in 16 missing", "molecules": ["H₂, hydrogen"], "series": [{"series": "on several surfaces: H₂ dissociates at a bond to H", "what_changes": "the surface", "here": "a free monolayer of MoS₂, with one top S in 16 missing"}, {"series": "on a free monolayer of MoS₂, with one top S in 16 missing: HY dissociates at a bond to H", "what_changes": "the molecule HY", "here": "H₂"}], "method": {"slab": "The sheet has the bulk crystal's lattice, and one atom is held so that it can't drift. The cell has r²SCAN+rVV10's own lattice constants. For this record DFT relaxed all but the 1 held atoms of the slab's 47 (Mo₁₆S₃₁), in a periodic cell of 12.69 by 12.69 Å at 120° (1.40 nm²) that is 17.5 Å high. Any DFT that went into making the slab beforehand, as for its lattice constants, was done in our DFT code, another plane-wave PAW code.", "dft": "Plane-wave PAW DFT in VASP 6.6.1, with a cutoff of 500 eV, a 2×2 mesh of k-points shifted from Γ by 0.5 and 0.5 of a step, Gaussian smearing of 0.01 eV and a dipole correction. Each gas is one molecule in a box, at the same cutoff. The PAW datasets are VASP's H_GW, Mo_sv_GW and S_h, whose projectors are applied in real space on slabs. Structures were converged on r²SCAN+rVV10's own forces, to 0.03 eV/Å unless a doubt says otherwise, by our optimiser, in which a learned potential only chooses the next point. Each energy is then a single point from a fresh start, with its total moment held at a whole number. Where a closed shell on a slab had orbitals that polarise easily, or a narrow gap, a start with opposed moments was tried too, and a triplet if that won, if the gap was narrow or, in r²SCAN+rVV10, if one atom had filled and empty levels close together. A molecule with a small gap was tried at other total moments. Other methods began from r²SCAN+rVV10's moments, and on a slab kept an open shell's total. The lowest state is given, and that search can miss a lower one. The values in HSE06-D3(BJ), rev-vdW-DF2 and RPBE are such single points on r²SCAN+rVV10's structures, and not those methods' own minima or saddles. RPBE has no dispersion term, so can put a state that dispersion binds, as it does a large adsorbed molecule, far too high. Short launches in RPBE start each run, seed its spins, and print the charges of r²SCAN+rVV10's orbitals, which they then hold still. Their energies and forces, of which VASP can warn, aren't used.", "search": "Paths were searched with the potential PET-MAD (PET-MAD-S 1.6, learned from r²SCAN without spin), with D3(BJ) added. From 3 choices of reacting atoms it relaxed 240 poses with the bonds half made, tried to climb from 3 of them to saddles, and drove the bonds from 78 other starts, and found 0 paths. The choices were of these sorts: with the molecule's H brought to an S atom bonded to three Mo, and its H to a Mo atom bonded to five S; with the molecule's H brought to an S atom bonded to three Mo, and its H to a Mo atom bonded to five S, across the bond between those. A second learned potential made 67 further searches for saddles and relaxed 200 poses of the adsorbed gas. A path, or another reaction altogether, may exist.", "zero_point_terms": "They are harmonic, from the vibrations of 11 atoms at and around the reacting bonds, with all the others held. Each is for r²SCAN+rVV10's own states, and needn't suit a method whose value is between others. DFT's are from central differences of 0.03 Å, which soften the turning of an X–H, so that a free H₂'s or HF's reads up to about 200i cm⁻¹. "}, "known_errors": ["This sort of step missed our check against measurements. Against 2 measured activation energies of water's and methanol's sticking on Si(001), with zero-point terms added, r²SCAN+rVV10 was off by 0.45 eV on average (123% of their mean size), and too low in each. On the same structures the error was 0.27 eV (74%) in HSE06-D3(BJ), 0.33 eV (92%) in rev-vdW-DF2, 0.15 eV (40%) in RPBE. An apparent activation energy of sticking is only a rough measure of the saddle's energy from the gas. No precursor was checked. These checks, and any counts of repeated searches, are from calculations in our DFT code, another code. On our DFT code's structures for 81 cases, VASP's barriers and energies differed from that code's by a mean 0.016 eV in r²SCAN+rVV10 (1.4% of their mean size), by 0.009 eV or less in HSE06-D3(BJ) and RPBE (under 1%), and by 0.031 eV in rev-vdW-DF2 (3%). In the 38 quickest of 64 cases that were repeated whole, r²SCAN+rVV10's values differed by a median 0.013 eV (1%). But three of those searches ended with another path or site, and had values up to fourfold, or 1.5 eV, apart.", "In 97 random steps of this kind, searched with one potential, a second search with twice the tries found a path more than 0.1 eV lower, or one with no barrier, in 16, where barriers averaged 0.9 eV. Three slower ones hadn't ended, and neither search can find a mechanism that wasn't among its routes.", "In our DFT code, a finer k-mesh moved barriers and reaction energies by under 0.01 eV on average (under 1%), and by 0.17 eV at most.", "Energies are electronic ones, extrapolated to no smearing, with no zero-point, thermal or entropy terms and no spin–orbit coupling. They hold for this slab and coverage, and the slab's size wasn't varied for this case."], "doubts": ["Some of these results are doubtful; see the notes after them."], "reacting_bonds": {"where_the_product's_search_began": "with the molecule's H brought to an S atom bonded to three Mo, and its H to a Mo atom bonded to five S", "bonds_to_form": ["H49–S37", "H48–Mo20"], "bonds_to_break": ["H49–H48"]}, "outcome": "No path for this step was found, so the barrier is unknown. One search ended thus: “The search with the potential found no path.” The surface after the step is the product that the potential put first, relaxed by DFT. The lowest product found is another.", "values": [{"quantity": "barrier", "definition": "No path was found.", "eV": null}, {"quantity": "reaction energy", "definition": "The energy of the surface after the step less that of the reactants apart. It's negative where the step releases energy.", "eV": {"r²SCAN+rVV10": 0.86, "HSE06-D3(BJ)": 0.49, "rev-vdW-DF2": 1.14, "RPBE": 1.42}, "agreement": "The slab's 3 methods with dispersion agree on the sign, and span 0.65 eV, or 76% of r²SCAN+rVV10's value. RPBE, without dispersion, has the same sign as r²SCAN+rVV10.", "zero_point_term_to_add_eV": {"r²SCAN+rVV10": 0.1}}, {"quantity": "reaction energy to the lowest product found", "definition": "The same equation's energy, to the lowest product of a separate search over sites and conformers, which was built by rule and relaxed by DFT. No path to that product was calculated. This case's series take this value. Its route or site, before it relaxed: with both H on the vacancy's Mo atoms. In it Mo20 is bonded to H48, S4, S36, S33, S1 and S16; Mo31 is bonded to H49, S11, S16, S43, S47 and S15; H48 is bonded to Mo20; H49 is bonded to Mo32 and Mo31. Its total moment in r²SCAN+rVV10 is 0.0 μB, unlike that of the surface after the step.", "eV": {"r²SCAN+rVV10": -0.28, "HSE06-D3(BJ)": -0.54, "rev-vdW-DF2": -0.21, "RPBE": 0.19}, "agreement": "The slab's 3 methods with dispersion agree on the sign, and span 0.33 eV, or 118% of r²SCAN+rVV10's value. RPBE, without dispersion, has the opposite sign to r²SCAN+rVV10."}], "notes": ["HSE06-D3(BJ)'s exact exchange is on VASP's coarser grid (PRECFOCK = Fast). "], "states": {"about": "All of these are r²SCAN+rVV10's, unless a key names another method. An atom's number is its place in the cell, and a bonded neighbour is any atom within about 1.3 times the sum of the covalent radii, which at a saddle can be a mere contact. Energies count from the surface before the step, with any arriving gas far away. Stiff vibrations are the harmonic ones above 1300 cm⁻¹, of the atoms around the reacting bonds alone. An atom's moment is that within its Voronoi cell. A slab's gap and edges are those of the whole thin slab at its k-points, surface states and underside included, so they aren't the material's own. Those points omit Γ, so they can overstate even the slab's gap, and serve only to compare states. Where a molecule has no bound empty level, its LUMO is a state of its box. The dipole is the whole cell's, and is positive where its positive end is on top. Bader's charges are from VASP's smooth valence density, in basins that critic2 found, and in tests lay up to 0.23 e from those of our DFT code (about 6% of Si's, and 10% of H's). ", "in_order": [{"state": "the surface before the step", "is": "a minimum", "bonded_neighbours_Å": {"Mo20": "S16 2.37, S4 2.39, S1 2.39, S33 2.39, S36 2.39", "S37": "Mo21 2.40, Mo24 2.40, Mo25 2.41"}, "bader_charges_e": {"Mo20": 1.14, "S37": -0.65}, "gap_eV": {"r²SCAN+rVV10": 1.22, "HSE06-D3(BJ)": 1.68}, "band_edges_from_the_vacuum_eV": {"r²SCAN+rVV10": {"highest_filled": -6.07, "lowest_empty": -4.85}, "HSE06-D3(BJ)": {"highest_filled": -6.28, "lowest_empty": -4.6}}, "dipole_e_Å": 0.0}, {"state": "the arriving gas", "is": "a molecule of H₂", "lengths_Å": {"H49–H48": 0.74}, "stiff_vibrations_per_cm": [4388], "bonded_neighbours_Å": {"H48": "H49 0.74", "H49": "H48 0.74"}, "bader_charges_e": {"H48": 0.0, "H49": 0.0}, "homo_lumo_gap_eV": {"r²SCAN+rVV10": 10.86, "HSE06-D3(BJ)": 11.46}}, {"state": "the surface after the step", "is": "a minimum", "energy_eV": 0.86, "lengths_Å": {"H49–S37": 1.35, "H48–Mo20": 1.86, "H49–H48": 5.56}, "stiff_vibrations_per_cm": [2549], "bonded_neighbours_Å": {"Mo20": "H48 1.86, S4 2.39, S1 2.39, S36 2.41, S33 2.41, S16 2.41", "S37": "H49 1.35, Mo21 2.37, Mo24 2.37, Mo25 2.38", "H48": "Mo20 1.86, Mo31 2.15", "H49": "S37 1.35"}, "bader_charges_e": {"Mo20": 1.21, "S37": -0.42, "H48": -0.37, "H49": 0.07, "sum over the atoms from the gas": -0.3}, "moments_muB": {"cell": 2.0, "Mo32": 0.67, "Mo31": 0.65, "Mo20": 0.44, "H48": 0.15}, "gap_eV": {"r²SCAN+rVV10": 0.62, "HSE06-D3(BJ)": 1.32}, "band_edges_from_the_vacuum_eV": {"r²SCAN+rVV10": {"highest_filled": -4.88, "lowest_empty": -4.26}, "HSE06-D3(BJ)": {"highest_filled": -5.28, "lowest_empty": -3.96}}, "dipole_e_Å": 0.25, "other_bonds_since_the_reactants": "Mo31–H48 formed"}]}, "structures": {"about": "Positions in Å of the reacting groups and the atoms that hold them, with the vacuum along +z. The slab is periodic in its plane, so two bonded atoms may be printed a cell apart. The minima and saddles are r²SCAN+rVV10's.", "the surface before the step": "S1 -4.76 11.91 6.05; S4 -3.20 9.20 6.05; S16 -6.36 9.18 6.00; Mo20 -4.82 10.07 7.57; Mo21 -3.19 12.83 7.64; Mo24 -1.61 10.09 7.64; Mo25 -0.01 12.84 7.66; Mo31 -6.36 7.40 7.57; S33 -4.82 11.85 9.16; S36 -3.27 9.17 9.16; S37 -1.61 11.92 9.21", "the surface after the step": "S1 -4.76 11.91 6.05; S4 -3.14 9.11 6.05; S16 -6.35 9.13 6.00; Mo20 -4.75 10.04 7.55; Mo21 -3.22 12.82 7.65; Mo24 -1.59 9.99 7.65; Mo25 0.05 12.82 7.67; Mo31 -6.39 7.33 7.57; S33 -4.80 11.81 9.18; S36 -3.25 9.12 9.18; S37 -1.60 11.87 9.10; H48 -6.12 9.24 8.53; H49 -1.61 11.87 10.46"}, "notes_on_the_results": {"doubts": ["The single point of the surface after the step has a force of 0.78 eV/Å, where the run that made its structure had 0.03."]}, "run_times": ["search for the step's paths with the learned potential PET-MAD and D3(BJ), 2 runs (49 atoms): 2,285 to 4,949 s each on 16 vCPUs (AMD EPYC, Intel Xeon).", "first guesses at the step's saddles with the learned potential PET-MAD and D3(BJ), 2 runs (49 atoms): 79 to 126 s each on 16 vCPUs (AMD EPYC, Intel Xeon).", "searches for saddles and their ends with a learned potential, and not DFT, 4 runs (49 atoms): 13 to 251 s each on one shared H100.", "relaxations with a learned potential, and not DFT, 3 runs (49 atoms): 12 to 23 s each on one shared H100.", "checks of the proposed structures with the learned potential PET-MAD and D3(BJ), 3 runs (49 atoms): 18 to 25 s each on 8 vCPUs (AMD EPYC, Intel Xeon).", "search for the lowest product with the learned potential PET-MAD and D3(BJ) (49 atoms): 181 s on 16 vCPUs (AMD EPYC).", "r²SCAN+rVV10 relaxation in VASP, with the learned potential PET-MAD choosing the steps, 8 runs (47 to 49 atoms): 541 to 2,614 s each on 32 vCPUs (AMD EPYC, Intel Xeon).", "r²SCAN+rVV10 single point in VASP, after a rough start in RPBE, 8 runs (47 to 49 atoms): 1,362 to 3,303 s each on 32 vCPUs (AMD EPYC, Intel Xeon).", "r²SCAN+rVV10 relaxation of a molecule in VASP, with the learned potential PET-MAD choosing the steps (2 atoms): 76 s on 8 vCPUs (AMD EPYC).", "r²SCAN+rVV10 single point of a molecule in VASP, after a rough start in RPBE (2 atoms): 79 s on 8 vCPUs (AMD EPYC).", "rev-vdW-DF2 single point in VASP, after a rough start in RPBE, 2 runs (47 to 49 atoms): 682 to 783 s each on 16 vCPUs (AMD EPYC).", "RPBE single point in VASP, after a rough start in RPBE, 2 runs (47 to 49 atoms): 454 to 582 s each on 16 vCPUs (AMD EPYC, Intel Xeon).", "HSE06-D3(BJ) single point in VASP, after a rough start in RPBE, 3 runs (47 to 49 atoms): 3,095 to 4,805 s each on 32 vCPUs (AMD EPYC, Intel Xeon).", "rev-vdW-DF2 single point of a molecule in VASP, after a rough start in RPBE (2 atoms): 25 s on 8 vCPUs (AMD EPYC).", "RPBE single point of a molecule in VASP, after a rough start in RPBE (2 atoms): 20 s on 8 vCPUs (AMD EPYC).", "HSE06-D3(BJ) single point of a molecule in VASP, after a rough start in RPBE (2 atoms): 20 s on 8 vCPUs (AMD EPYC).", "rev-vdW-DF2 single point in VASP, after a rough start in RPBE (49 atoms): 238 s on 32 vCPUs (AMD EPYC).", "RPBE single point in VASP, after a rough start in RPBE (49 atoms): 294 s on 32 vCPUs (AMD EPYC).", "r²SCAN+rVV10 force constants by finite differences in VASP, 2 runs (47 to 49 atoms): 5,942 to 13,421 s each on 32 vCPUs (AMD EPYC).", "r²SCAN+rVV10 force constants by finite differences in VASP (2 atoms): 261 s on 8 vCPUs (AMD EPYC)."]}